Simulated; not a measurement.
{"formula": "HfPd7As2", "space_group": "I4/mmm", "property": "Bader charges", "method": {"name": "r²SCAN, with Bader's analysis of the density", "program": "our DFT code", "known_error": "In our tests on over 100 crystals, our DFT code's and VASP's mean charges of an element differed by 0.01 e in the median, and by about 0.3 e at most, in perchlorates, where our DFT code's match a calculation with all the electrons."}, "notes": ["Sites are numbered by element in the order of the structure's list, and are given only where an element's atoms differ by 0.05 e or more.", "A Bader charge is not an oxidation state: in a salt it's usually smaller, and in an alloy it also counts how the atoms share the space.", "Our own script averages the atoms' charges, and gives any maximum of the density on a bond between two like atoms of a non-metal or metalloid to those atoms.", "Electrons between the atoms, as in an electride, count as an atom's unless the density has a maximum there.", "The values leave out spin–orbit coupling."], "structure": {"cell": {"a": 4.057, "c": 19.941}, "sites": [["Hf", "2a", 0, 0, 0], ["Pd", "2b", 0, 0, 0.5], ["Pd", "4d", 0, 0.5, 0.25], ["Pd", "8g", 0, 0.5, 0.0979], ["As", "4e", 0, 0, 0.3258]], "relaxed_in": "r²SCAN", "starting_structure": "a calculated one from the Alexandria database"}, "values": {"mean_charges_e": {"Hf": 1.88, "Pd": -0.29, "As": 0.08}, "charges_of_unlike_sites_e": {"Pd1": -0.53, "Pd2": -0.04, "Pd3": -0.36}, "mean_basin_volumes_Å3": {"Hf": 12.6, "Pd": 17.3, "As": 15.2}}, "ground_state": {"method": "r²SCAN", "program": "our DFT code", "energy_above_hull_meV_per_atom": 11, "magnetic_order": "none"}, "run_times": {"this_property": ["Our DFT code, r²SCAN single point with Bader charges (10 atoms, 576 k-points): 36 s on 4 vCPUs (AMD EPYC)."]}}